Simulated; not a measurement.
{"reaction": "[NbH5]2 → 2 NbH5", "what": "Splitting the dimer of niobium pentahydride, in the gas", "about": "Each species is calculated as one uncharged molecule in vacuum, in its lowest form found, whatever its form in a real solid, liquid or vapour. Molecules are chosen to fill series, and some have never been made.", "series": ["Splitting the dimer of MH5, in the gas", "Splitting the dimer of NbZ5, in the gas"], "method": {"program": "Our DFT code, in Gaussian basis sets, with all electrons and scalar relativity (X2C).", "structures": "Shapes, conformers and spins were searched with the learned potential OrbMol-v2. The lowest few of each spin were then relaxed in PBE0-D3(BJ), which also gave the harmonic vibrations. That used x2c-TZVPPall on C and H, and the energies' basis on other atoms.", "energies": "Single points on those structures, each with a search for lower electronic states, in x2c-TZVPPall (quadruple zeta from K on) with added diffuse functions, and with no counterpoise correction. Open shells are unrestricted, and so is a singlet where that lowers it. Each species has the spin that is lowest in ωB97M-V, which is the main method. ωB97M(2) is a double hybrid.", "CCSD(T)": "On restricted Hartree–Fock orbitals, in x2c-TZVPPall, plus MP2's change on going to x2c-QZVPPall with added diffuse functions. Hf to Hg instead have cc-pwCVTZ-PP and cc-pwCVQZ-PP, with core potentials. The valence is correlated, with any shells just under it, and the rest is frozen. It isn't extrapolated to a complete basis.", "ωB97M-V in PySCF": "A repeat in a second code, PySCF, on the same structures, in def2-TZVPPD, which has core potentials beyond Kr and otherwise no relativity.", "thermal_terms": "An ideal gas at 1 bar, of rigid rotors with PBE0-D3(BJ)'s unscaled harmonic vibrations. The entropy of modes under about 100 cm⁻¹ is damped by Grimme's formula. Only one conformer counts, so entropies and free energies of floppy molecules are rough. All the methods share these terms, and the spin–orbit shift.", "charges_and_bond_orders": "Intrinsic charges and spin populations come from our DFT code's own form of intrinsic atomic orbitals, and bond orders are Wiberg–Mayer indices in similar orbitals.", "spin_orbit_coupling": "Its shift is that of self-consistent two-component PBE0, in a triple-zeta basis with spin–orbit core potentials on heavy atoms. A light degenerate radical has its first-order lowering instead, and a free F, Cl or Br atom has its hydride's shift plus that lowering (an atom's from our DFT code's built-in PBE atom)."}, "check_against_measurements": "This reaction counts as unchecked, as the check had too few cases like it. On 20 measured enthalpies of splitting dimers (halides of Li, Na, K, Al, Ga, In, Sn and Fe, and Al2Me6), ωB97M-V is off by a mean of 5 kJ/mol (3.1%), and passes the marks that were set beforehand.", "check_of_the_search": "Of 139 random reactions that were searched again, with 2.5 times the effort and other random starts, 0 of 263 species and 2 of 32 saddles came out over 4 kJ/mol lower. The largest fall in a barrier was 41 kJ/mol (13%). The reaction enthalpies moved by a mean of 0.1 kJ/mol (0.04%). That leaves out 1 whose repeat hadn't ended.", "doubts": ["Some of these results are doubtful; see the notes after them."], "products_less_reactants": {"enthalpy_at_298_K_kJ_per_mol": {"ωB97M-V": 267.2, "PBE0-D3(BJ)": 295.5, "r²SCAN-D4": 291.7, "ωB97M(2)": 300.1, "CCSD(T)": 300.2, "ωB97M-V in PySCF": 266.3}, "agreement": "The 6 values agree on its sign. They span 34 kJ/mol, or 13% of ωB97M-V's.", "its_parts_kJ_per_mol": {"ωB97M-V electronic energy": 284.8, "spin–orbit shift": -0.1, "PBE0-D3(BJ) zero-point energy": -24.3, "heating to 298 K": 6.8}, "PBE0-D3(BJ)_entropy_at_298_K_J_per_mol_K": 182, "ωB97M-V_Gibbs_energy_at_1_bar_kJ_per_mol": {"298 K": 213, "500 K": 175, "700 K": 138}, "D3(BJ)_dispersion's_part_of_PBE0's_value_kJ_per_mol": 13.3}, "ceilings_on_the_rate": {"method": "A rough ceiling, as no path was searched: the equilibrium constant, times the rate at which the two products would rejoin if every collision of hard spheres 5 Å across did so, and at most kT/h. A barrier to rejoining, a change of spin or the need to line up makes the real rate lower, perhaps by powers of ten. It's the forward rate alone, in the high-pressure limit, so a small molecule at a reactor's pressure can be far slower, and a surface far faster. The rates aren't checked against measurements, and an error of 10 kJ/mol changes one 8-fold at 300 °C. The methods share their entropies, whose error can be tenfold too, and isn't in the spread.", "200 °C": {"log10_of_the_rate_per_s": {"ωB97M-V": -10.5, "PBE0-D3(BJ)": -13.6, "r²SCAN-D4": -13.2, "ωB97M(2)": -14.1, "CCSD(T)": -14.1}, "spread_across_methods_in_powers_of_ten": 3.6, "in_ωB97M-V": {"set_by": "the products' parting", "ΔH_kJ_per_mol": 268, "log10_of_the_prefactor_of_exp(−ΔH/RT)_per_s": 19.1}}, "300 °C": {"log10_of_the_rate_per_s": {"ωB97M-V": -5.4, "PBE0-D3(BJ)": -7.9, "r²SCAN-D4": -7.6, "ωB97M(2)": -8.3, "CCSD(T)": -8.4}, "spread_across_methods_in_powers_of_ten": 3.0, "in_ωB97M-V": {"set_by": "the products' parting", "ΔH_kJ_per_mol": 268, "log10_of_the_prefactor_of_exp(−ΔH/RT)_per_s": 19.1}}, "400 °C": {"log10_of_the_rate_per_s": {"ωB97M-V": -1.8, "PBE0-D3(BJ)": -4.0, "r²SCAN-D4": -3.7, "ωB97M(2)": -4.3, "CCSD(T)": -4.3}, "spread_across_methods_in_powers_of_ten": 2.6, "in_ωB97M-V": {"set_by": "the products' parting", "ΔH_kJ_per_mol": 267, "log10_of_the_prefactor_of_exp(−ΔH/RT)_per_s": 19.0}}}, "species": [{"species": "[NbH5]2", "name": "niobium pentahydride dimer", "formula": "H10Nb2", "spin": "singlet", "starts_relaxed": {"by the learned potential": 56, "by DFT, until clearly higher": 5}, "in_PBE0-D3(BJ)": {"bonds_to_the_centre": [{"ligand": "H", "count": 1, "binds": "bridging", "distances_Å": {"Nb–H": [1.767, 1.968]}, "sum_of_those_bonds'_orders": 0.84, "ligand's_intrinsic_charge_e": -0.09}, {"ligand": "H", "count": 3, "distances_Å": {"Nb–H": 1.75}, "bond_order": 0.9, "relaxed_force_constant_N_per_m": 195, "ligand's_intrinsic_charge_e": -0.2}, {"ligand": "H", "count": 2, "binds": "bridging", "distances_Å": {"Nb–H": [1.808, 1.898]}, "sum_of_those_bonds'_orders": 0.88, "ligand's_intrinsic_charge_e": -0.13}, {"ligand": "H", "count": 3, "distances_Å": {"Nb–H": 1.728}, "bond_order": 0.86, "relaxed_force_constant_N_per_m": 197, "ligand's_intrinsic_charge_e": -0.14}, {"ligand": "H", "count": 1, "distances_Å": {"Nb–H": 1.814}, "bond_order": 0.8, "relaxed_force_constant_N_per_m": 155, "ligand's_intrinsic_charge_e": -0.33}], "angles_degrees": {"H–Nb–H": [62, 63, 68, 73, 114, 115, 117, 120, 122]}, "distance_between_the_centres_Å": 2.855, "bond_order_between_the_centres": 0.57, "centre's_charge_e": {"intrinsic": 0.86, "Bader": 1.89}, "dipole_moment_D": 3.01, "highest_filled_level_eV": -7.58, "orbital_gap_eV": 4.56, "zero_point_energy_kJ_per_mol": 190.2, "entropy_at_298_K_J_per_mol_K": 338, "strongest_harmonic_infrared_bands_[cm⁻¹,km/mol]": [[739, 232], [1673, 1082], [1829, 263], [1837, 175], [1854, 368]], "atoms_Å": "Nb 0.000 0.000 0.000; H 0.534 -0.397 -1.637; H 1.110 -0.135 1.346; H -0.513 -1.517 -0.691; H -1.277 1.170 0.253; H -0.030 1.449 -1.081; Nb 1.594 1.212 -2.035; H 1.716 0.499 -0.280; H 0.230 1.135 -3.093; H 2.326 2.837 -1.694; H 1.794 0.339 -3.514; H 2.626 -0.173 -1.991"}}, {"species": "NbH5", "name": "niobium pentahydride", "formula": "H5Nb", "spin": "singlet", "starts_relaxed": {"by the learned potential": 16, "by DFT, until clearly higher": 4}, "in_PBE0-D3(BJ)": {"bonds_to_the_centre": [{"ligand": "H", "count": 2, "distances_Å": {"Nb–H": 1.712}, "bond_order": 0.89, "relaxed_force_constant_N_per_m": 194, "ligand's_intrinsic_charge_e": -0.13}, {"ligand": "H", "count": 2, "distances_Å": {"Nb–H": 1.748}, "bond_order": 0.91, "relaxed_force_constant_N_per_m": 180, "ligand's_intrinsic_charge_e": -0.22}, {"ligand": "H", "count": 1, "distances_Å": {"Nb–H": 1.774}, "bond_order": 0.93, "relaxed_force_constant_N_per_m": 186, "ligand's_intrinsic_charge_e": -0.28}], "angles_degrees": {"H–Nb–H": [64, 70, 105, 116, 118, 120]}, "centre's_charge_e": {"intrinsic": 0.98, "Bader": 1.91}, "dipole_moment_D": 1.55, "highest_filled_level_eV": -8.3, "orbital_gap_eV": 5.17, "zero_point_energy_kJ_per_mol": 82.9, "entropy_at_298_K_J_per_mol_K": 260, "strongest_harmonic_infrared_bands_[cm⁻¹,km/mol]": [[334, 157], [1785, 417], [1809, 137], [1849, 218], [1894, 209]], "atoms_Å": "Nb 0.000 0.000 0.000; H 1.439 0.536 0.756; H -0.147 0.092 -1.740; H -0.198 1.643 0.564; H -0.902 -1.277 0.839; H 1.471 -0.467 -0.742"}}], "notes_on_the_results": {"doubts": ["ωB97M-V's reaction energy is 33 kJ/mol below CCSD(T)'s 318 (both electronic), so the main value is unsure."], "remarks": ["The dimer is bridged by 3 H."]}, "run_times": ["search over shapes, conformers and spins, with the learned potential OrbMol-v2, 2 runs (6 to 12 atoms): 19 to 182 s each on 4 vCPUs (AMD EPYC).", "PBE0-D3(BJ) relaxations and vibrations, in our DFT code, 2 runs (6 to 12 atoms): 104 to 717 s each on 4 vCPUs (AMD EPYC).", "single points in four functionals, with PBE0's charges and bond orders, in our DFT code, 2 runs (6 to 12 atoms): 68 to 149 s each on 4 vCPUs (AMD EPYC).", "PBE0 single points without and with spin–orbit coupling, in our DFT code, 2 runs (6 to 12 atoms): 8 to 13 s each on 4 vCPUs (AMD EPYC).", "CCSD(T) in a triple-zeta basis, and MP2 in a quadruple-zeta one, in our DFT code (12 atoms): 40 s on 16 vCPUs (AMD EPYC).", "CCSD(T) in a triple-zeta basis, and MP2 in a quadruple-zeta one, in our DFT code (6 atoms): 14 s on 4 vCPUs (AMD EPYC)."]}